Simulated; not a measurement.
{"formula": "Hf5In2Al", "space_group": "I4/mmm", "property": "optical response and colour of a metal", "method": {"name": "r²SCAN", "program": "dft", "known_error": "In our tests on 21 metals, its reflectance near 633 nm missed the measured one by 4 percentage points in the median, but by 19 to 28 in copper, TiN and AuAl₂, and in an earlier test by 38 in VN."}, "notes": ["The spectrum is that of independent particles, without local fields or spin–orbit coupling. The free electrons' damping isn't calculated, but taken as 0.1 eV. The transitions between bands are smeared by 0.1 eV, and their lifetimes, which would smooth peaks and dips, are left out.", "A reflectance is a flat surface's at normal incidence, and the colour is that of its mirror reflection in daylight. They and ε are means over polarisations. The film is free-standing and has that mean ε, and the sunlight is AM1.5G. The sphere is far smaller than the wavelength, and a value for a range is a mean over photon energy.", "The lowest plasmon is taken as the first energy at which ε₁ rises through zero with an ε₂ under 2, or under 5 if that zero is sharp. The strongest peak of energy loss can lie far higher. Over 8 eV ε₁ often grazes zero, so the plasmon can be many eV wide, and another zero could have counted. Its energy hasn't been tested against measurement."], "structure": {"cell": {"a": 4.307, "c": 17.991}, "sites": [["Hf", "2a", 0, 0, 0], ["Hf", "8g", 0, 0.5, 0.12], ["In", "4e", 0, 0, 0.2502], ["Al", "2b", 0, 0, 0.5]], "relaxed_in": "r²SCAN", "starting_structure": "a calculated one from the Alexandria database"}, "values": {"unscreened_plasma_energy_of_free_electrons_eV": 3.79, "least_unscreened_plasma_energy_over_polarisations_eV": 2.59, "polarisation_of_plasmon_and_onset": "across c", "lowest_plasmon_eV": 14.78, "interband_onset_eV": null, "reflectance_percent": {"450 nm": 50, "550 nm": 52, "633 nm": 54, "650 nm": 54}, "permittivity_at_633_nm": {"ε1": 1.9, "ε2": 20}, "interband_ε2": {"0.5 eV": 61, "0.75 eV": 40, "1 eV": 35, "1.25 eV": 31, "1.5 eV": 22, "2 eV": 20, "3 eV": 15, "5 eV": 11}, "colour_CIELAB": {"L*": 77, "a*": 1, "b*": 3, "C*": 3}, "sunlight_absorbed_by_an_opaque_piece_percent": 42, "daylight_through_a_10_nm_film_percent": 23, "width_of_hyperbolic_range_eV": 0.0, "absorption_of_a_small_sphere_in_water_um2_per_um3": {"400 to 700 nm": 14, "700 to 1350 nm": 5.6}, "mean_interband_ε2_from_800_to_2500_nm": 37}, "ground_state": {"method": "r²SCAN", "program": "dft", "energy_above_hull_meV_per_atom": 21, "magnetic_order": "none"}, "notes_on_the_results": {"notes": ["The free electrons' plasma energy is 3.79 eV (4.3 across c and 2.6 along c). The plasmon is given for light polarised across c, where the crystal conducts best. That polarisation's ε₁ first rises through zero at 1.55 eV, but with an ε₂ of 17 that is too damped to count as a plasmon. The lowest zero that is sharp, or has little loss, is the plasmon at 14.78 eV.", "For light polarised across c, the ε₂ of the transitions between bands is already over 1 at 0.3 eV, the lowest energy that is looked at, so no onset is given. A clear window, in which it stays under 1 just above the plasmon, is looked for only where the plasmon lies under 5 eV.", "At 633 nm, by axis, ε is 7.0 + 20i across c and −8.2 + 19i along c. Depending on the polarisation, it reflects 50% across c and 63% along c, a contrast of 13 points.", "The absorption of a small sphere of it in water has no strong, clear peak between 0.5 and 5 eV, but rises to 50 μm² per μm³ by 5 eV. The sphere's plasmon needs ε₁ near −3.5 and a small ε₂.", "From 0.36 eV to 1.33 eV, ε₁ is negative for one polarisation and positive for another, and that is the widest of several such stretches. But to count as hyperbolic it has to be larger in size than ε₂ in both, and no such range is 0.05 eV wide. Within that stretch it comes nearest at 0.85 eV, where ε is −20 + 38i across c and 19 + 36i along c."]}, "run_times": {"this_property": ["r²SCAN single point with independent-particle optics (8 atoms, 400 k-points, 200-point k-mesh for the optics, 153 bands, k·p interpolation between the k-points): 81 s on 4 vCPUs (AMD EPYC)."]}}